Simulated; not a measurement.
{"series": "In adatoms on faces of Ru", "what_changes": "the face", "about": "These values are gathered from the members' own records, and the series may have further members that aren't given here. A pair of members is compared in the methods that have both. The methods disagree on it if two put it in opposite orders, each by more than any stated margin, and it's otherwise too close to tell if one is within that margin. Signs are counted likewise. A percentage is null where the mean size is within the margin. Agreement between methods doesn't show that they're right.", "quantities": [{"quantity": "barrier for hopping, in the easiest direction, in eV", "methods_and_checks": ["Plane-wave PAW in the DFT code. Sites and paths were searched on a learned potential that was corrected to each member's first method, and were converged in every semilocal one, while any hybrid's values are single points. A barrier for hopping is the highest saddle on the lowest route that was found from the adatom's lowest site to a copy of it, less that site's energy. On flat faces, mostly of metals, r²SCAN+rVV10's barriers have a median error of 26% against 87 measurements, which misses our mark of 20%."], "members": [{"member": "Ru(0001)", "note": "Its own record lists a doubt.", "r²SCAN+rVV10": 0.084, "PBEsol": 0.078, "RPBE": 0.05}, {"member": "Ru(10-10)", "note": "Its own record lists a doubt.", "PBEsol": 0.164, "r²SCAN+rVV10": 0.204, "RPBE": 0.145}], "agreement": {"margin": 0.02, "all methods": {"on_each_member's_sign": {"agree": 2, "disagree": 0}, "on_each_pair's_order": {"agree": 1, "disagree": 0}}, "PBEsol against r²SCAN+rVV10": {"on_each_member's_sign": {"agree": 2, "disagree": 0}, "on_each_pair's_order": {"agree": 1, "disagree": 0}, "mean_difference": -0.023, "mean_absolute_difference_as_percent_of_the_mean_size": 16.0, "mean_absolute_difference_in_changes_between_members_as_percent_of_their_mean_size": 28.3}, "RPBE against r²SCAN+rVV10": {"on_each_member's_sign": {"agree": 2, "disagree": 0}, "on_each_pair's_order": {"agree": 1, "disagree": 0}, "mean_difference": -0.0465, "mean_absolute_difference_as_percent_of_the_mean_size": 32.3, "mean_absolute_difference_in_changes_between_members_as_percent_of_their_mean_size": 20.8}}}, {"quantity": "adsorption energy, in eV", "methods_and_checks": ["Plane-wave PAW in the DFT code. Sites and paths were searched on a learned potential that was corrected to each member's first method, and were converged in every semilocal one, while any hybrid's values are single points. An adsorption energy is from the clean slab and the free atom, and is negative where the atom binds. Against 26 measured adsorption energies of metal atoms, nearly all on metals, r²SCAN+rVV10's median error is 26% (0.53 eV; always guessing the measured median gives 15%), and it binds too strongly in 21. That misses our mark of 10%."], "members": [{"member": "Ru(0001)", "note": "Its own record lists a doubt.", "r²SCAN+rVV10": -3.522, "PBEsol": -3.517, "RPBE": -2.701}, {"member": "Ru(10-10)", "note": "Its own record lists a doubt.", "PBEsol": -4.042, "r²SCAN+rVV10": -4.062, "RPBE": -3.121}], "agreement": {"margin": 0.02, "all methods": {"on_each_member's_sign": {"agree": 2, "disagree": 0}, "on_each_pair's_order": {"agree": 1, "disagree": 0}}, "PBEsol against r²SCAN+rVV10": {"on_each_member's_sign": {"agree": 2, "disagree": 0}, "on_each_pair's_order": {"agree": 1, "disagree": 0}, "mean_difference": 0.0125, "mean_absolute_difference_as_percent_of_the_mean_size": 0.3, "mean_absolute_difference_in_changes_between_members_as_percent_of_their_mean_size": 2.8}, "RPBE against r²SCAN+rVV10": {"on_each_member's_sign": {"agree": 2, "disagree": 0}, "on_each_pair's_order": {"agree": 1, "disagree": 0}, "mean_difference": 0.881, "mean_absolute_difference_as_percent_of_the_mean_size": 23.2, "mean_absolute_difference_in_changes_between_members_as_percent_of_their_mean_size": 22.2}}}]}